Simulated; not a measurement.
{"formula": "KCaTaS4", "space_group": "P2_1/m", "property": "Bader charges", "method": {"name": "r²SCAN+rVV10, with Bader's analysis of the density", "program": "our DFT code", "known_error": "In our tests on over 100 crystals, our DFT code's and VASP's mean charges of an element differed by 0.01 e in the median, and by about 0.3 e at most, in perchlorates, where our DFT code's match a calculation with all the electrons."}, "notes": ["A Bader charge is not an oxidation state: in a salt it's usually smaller, and in an alloy it also counts how the atoms share the space.", "Our own script averages the atoms' charges, and gives any maximum of the density on a bond between two like atoms of a non-metal or metalloid to those atoms.", "The values leave out spin–orbit coupling.", "The remaining notes are on the crystal's structure and ground state.", "The gap in r²SCAN+rVV10 is typically 20 to 30% too narrow, by our tests."], "structure": {"cell": {"a": 6.735, "b": 6.825, "c": 8.566, "beta": 107.56}, "sites": [["K", "2e", 0.2392, 0.25, 0.4387], ["Ca", "2e", 0.2766, 0.25, 0.9484], ["Ta", "2e", 0.727, 0.25, 0.8204], ["S", "2e", 0.9307, 0.25, 0.0824], ["S", "2e", 0.9282, 0.25, 0.6512], ["S", "4f", 0.4983, 0.007, 0.2224]], "relaxed_in": "r²SCAN+rVV10", "starting_structure": "a calculated one from the Alexandria database"}, "values": {"mean_charges_e": {"K": 0.85, "Ca": 1.55, "Ta": 2.04, "S": -1.11}, "mean_basin_volumes_Å3": {"K": 21.6, "Ca": 14.0, "Ta": 14.1, "S": 34.5}}, "ground_state": {"method": "r²SCAN+rVV10", "program": "our DFT code", "energy_above_hull_meV_per_atom": 36, "magnetic_order": "none"}, "run_times": {"this_property": ["Our DFT code, r²SCAN+rVV10 single point with Bader charges (14 atoms, 96 k-points): 15 s on 16 vCPUs (Intel Xeon)."]}}